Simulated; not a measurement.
{"formula": "Ni5Pt2Ga2", "space_group": "C2/m", "property": "plasma frequency and Fermi velocity", "method": {"name": "r²SCAN", "program": "The DFT code and BoltzTraP2 26.3.1", "known_error": "In our tests on 28 metals, its plasma frequencies missed the measured ones by 13% in the median and were mostly too high, most of all in the magnets Fe and FeSn, at 1.7 and 2.6 times the measured."}, "notes": ["BoltzTraP2 interpolated the bands from 4302 irreducible k-points. The sums over the Fermi surface are at 300 K, without spin–orbit coupling. The plasma frequency is Drude's, unscreened. All electrons are taken to have one mean free path λ, which isn't calculated. Correlations that make electrons heavier are left out.", "These are the figures of the magnetic order that is given, and can change much with that order.", "The remaining notes are on the crystal's structure and ground state.", "r²SCAN can give a metal moments that are too large, or that the real one lacks, and can choose the wrong order."], "caution": "The crystal's structure or ground state is in some doubt; see the notes after the results.", "structure": {"cell": {"a": 11.139, "b": 3.572, "c": 5.856, "beta": 108.15}, "sites": [["Ni", "2a", 0, 0, 0], ["Ni", "4i", 0.2244, 0, 0.3248], ["Ni", "4i", 0.3322, 0, 0.9969], ["Pt", "4i", 0.441, 0, 0.6718], ["Ga", "4i", 0.1239, 0, 0.6898]], "relaxed_in": "r²SCAN", "starting_structure": "a calculated one from the Alexandria database"}, "values": {"plasma_frequency_eV": 4.42, "rms_fermi_velocity_1e5_m_per_s": 3.35, "resistivity_times_mean_free_path_1e-16_ohm_m2": 11.2, "lowest_plasma_frequency_eV": 3.76, "highest_plasma_frequency_eV": 4.78, "resistivity_times_mean_free_path_along_best_axis_1e-16_ohm_m2": 9.49, "resistivity_times_mean_free_path_along_worst_axis_1e-16_ohm_m2": 14.6, "spin_polarisation_of_current_percent": 52}, "ground_state": {"method": "r²SCAN", "program": "dft", "energy_above_hull_meV_per_atom": 81, "magnetic_order": "ferromagnetic", "kind_of_order_is_decided_in_this_method": false}, "notes_on_the_results": {"notes": ["The plasma frequency is 4.78 eV at 22° from [101], 4.66 along b and 3.76 at 14° from [10−1], with a root mean square of 4.42.", "The resistivity times λ is 9.49 × 10⁻¹⁶ Ω m² at 16° from [101], 10.5 along b and 14.6 at 20° from [10−1], with a harmonic mean of 11.2.", "The mean plasma frequency is 3.86 eV for the majority spin and 2.16 eV for the minority spin, which add in squares. In these sums the two spins have 0.18 and 0.64 states per eV and atom, with root-mean-square velocities of 6.17 and 1.86 × 10⁵ m/s. With one relaxation time, the current's spin polarisation is 52%, in favour of the majority spin.", "The remaining notes are on the crystal's structure and ground state.", "The magnetic order is undecided, since the lowest states are too close to rank with confidence."]}, "run_times": {"this_property": ["r²SCAN single point with band energies, 16 runs (9 atoms, 960 k-points, spin-polarised): from 31 s (bands at 538 k-points) to 71 s (bands at 524 k-points) on 16 vCPUs (AMD EPYC), summing to 12 min.", "BoltzTraP2, band interpolation and Boltzmann transport, 3 runs (9 atoms): from 15 s (15 bands, 524 irreducible k-points) to 30 s (15 bands, 1,513 irreducible k-points) on 4 vCPUs (AMD EPYC), summing to 61 s.", "BoltzTraP2, band interpolation and Boltzmann transport (9 atoms, 15 bands, 4,302 irreducible k-points): 60 s on 32 vCPUs (Intel Xeon).", "Together these used 3.7 vCPU-hours."]}}